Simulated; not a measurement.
{"formula": "Cu2SiTe2Se", "space_group": "Cmc2_1", "property": "lattice thermal conductivity", "of": {"temperature_K": 600}, "method": {"name": "the phonons' Boltzmann equation with three-phonon, four-phonon and isotope scattering, and wave-like tunnelling between branches, on forces from r²SCAN", "program": "The DFT code, phono3py 4.13 and FourPhonon 1.3, with our own scripts for the force constants", "known_error": "In our tests near 300 K, some in PBEsol, crystals that were too anharmonic for this method or had imaginary modes came out at 0.3 to 4 times the measured value."}, "notes": ["Te and Se are ordered here on sites with like surroundings, over which a real sample may mix them at random. The conductivity is the ordered model's. Scattering by disorder is left out, so the disordered alloy's may be several times lower, above all where it mixes unlike masses.", "Wavevectors q are in the reciprocal axes of the conventional cell.", "The values leave out spin–orbit coupling.", "The remaining notes are on the crystal's structure and ground state.", "r²SCAN puts Cu's and Ag's filled d levels too high, so such a compound's gap is typically 0.6 to 1.1 eV too narrow, and can close."], "caution": "Some of these results are doubtful; see the notes after them.", "values": {"conductivity_W_per_m_K": null}, "structure": {"cell": {"a": 12.328, "b": 7.022, "c": 6.695}, "sites": [["Cu", "8b", 0.1559, 0.1746, 0], ["Si", "4a", 0, 0.3454, 0.4967], ["Te", "8b", 0.1651, 0.1727, 0.3803], ["Se", "4a", 0, 0.34, 0.8654]], "relaxed_in": "r²SCAN", "starting_structure": "a calculated one from the Alexandria database"}, "ground_state": {"method": "r²SCAN", "program": "dft", "energy_above_hull_meV_per_atom": 65, "magnetic_order": "none"}, "notes_on_the_results": {"notes": ["The conductivity isn't settled, since in displacements as large as thermal motion's at 600 K the cubic forces are 32.0% of the harmonic ones, and we trust force constants of the lattice at rest only up to 30%. Its phonons' widths are on average 4.3% of their frequencies. The fitted force constants give no imaginary phonon.", "The solution itself came to 2.26 W/(m K), as a mean over directions. That and the figures below may be far off, and count as no values. In our tests, crystals that were too anharmonic mostly came out at 0.4 to 0.9 times their measured conductivities, but CuI at 4 times. The force constants were fitted to the forces in 118 randomly displaced supercells, with Born charges found by perturbation theory with r²SCAN.", "By direction, the solution came to 2.24 W/(m K) along a, 2.19 along b and 2.33 along c.", "The heat capacity is 1.69 MJ/(m³ K). In displacements as large as classical thermal motion's, the cubic forces are 32% of the harmonic ones. The strongest bonds set that figure, which says little of a loosely held atom. Over all the modes, most of which carry little heat, the phonons' widths are on average 4.3% of their frequencies, and would be 1.9% without four-phonon scattering. Four-phonon collisions make 22% of the scattering of those that carry the heat.", "Half of the heat is carried by phonons below 32 cm⁻¹, and nine tenths below 71, in a spectrum that reaches 380 and whose widest gap runs from 188 to 266. Half is carried by free paths of over 56 nm, in modes that hold 0.45% of the heat capacity. Half is carried by phonons that are faster than 2.0 km/s, and half by those that live longer than 24 ps. These medians follow whichever modes still carry the heat, so more scattering can raise them.", "By frequency, in steps of 20 cm⁻¹ from zero, the shares of the heat are 23, 44, 19, 6, 3 and 2%, with 3% above 120. By branch, counted from the lowest at each wavevector, the first 6 carry 29, 29, 21, 3, 3 and 2%, and the other 30 together 12%.", "These are the 8 modes with the largest shares of the heat on this mesh of 810 wavevectors, each with its number of equivalent wavevectors, its frequency, speed and lifetime, and their joint share: branch 3 at q = (0, 0, 1/9), ×2, 26 cm⁻¹, 4.5 km/s, 48 ps, 3.1%; branch 3 at q = (1/5, 1/9, 1/9), ×8, 38 cm⁻¹, 3.8 km/s, 20 ps, 2.7%; branch 3 at q = (0, 1/9, 1/9), ×4, 31 cm⁻¹, 3.9 km/s, 33 ps, 2.6%; branch 2 at q = (0, 1/9, 0), ×2, 12 cm⁻¹, 2.2 km/s, 180 ps, 2.6%; branch 3 at q = (1/5, 0, 1/9), ×4, 32 cm⁻¹, 4.0 km/s, 30 ps, 2.5%; branch 2 at q = (1/5, 0, 0), ×2, 12 cm⁻¹, 2.3 km/s, 150 ps, 2.3%; branch 2 at q = (0, 0, 1/9), ×2, 11 cm⁻¹, 2.0 km/s, 170 ps, 2.1%; branch 1 at q = (1/5, 0, 0), ×2, 11 cm⁻¹, 2.1 km/s, 160 ps, 2.1%. The modes nearest Γ also stand for the longer waves that the mesh misses, so their shares, and those of the lowest frequencies, depend on the mesh. The four-phonon rates are sampled at random, so the lifetime and share of a mode that is scattered mostly that way can be far off.", "It would be 31% higher without four-phonon scattering, 1% higher with one isotope of each element, and 1% lower by relaxation times, which treat every collision as resisting the flow. Tunnelling between modes gives 6% of it, or 0.13 W/(m K), which is left out of the shares of the heat above. Our own correction for the longest sound waves, which phono3py's mesh samples poorly, gives 15% of the conductivity. In grains of 100 nm, whose walls scatter every phonon, it is 1.41 W/(m K), or 62% as much. That includes 0.13 W/(m K) of tunnelling, which was calculated again with the walls' scattering added to the modes' widths. Of the heat in those grains, tunnelling aside, half is carried below 40 cm⁻¹ and nine tenths below 90, and the lowest three branches carry 68%. With tunnelling, the conductivity within such a grain is 1.40 W/(m K) along a, 1.39 along b and 1.45 along c. Tunnelling isn't calculated again for the mean values without four-phonon scattering and with one isotope of each element, but is held at 0.13 W/(m K).", "By the fitted force constants, the lowest optical mode at Γ is 44 cm⁻¹, moving the atoms mostly along a, with 46% of its kinetic energy on Te, 37% on Cu and 14% on Se; and the lowest mode of the waves that double the cell, at q = (0, 0, 1/2), is 38 cm⁻¹, moving the atoms mostly along a, with 52% of its kinetic energy on Te, 33% on Cu and 12% on Se. Under 40 cm⁻¹ the fit can be off by tens of cm⁻¹, and can hide a weak instability. A mode can be low because its atoms are heavy, so these shares needn't show which atom is held most loosely.", "At 600 K its phonons are strongly damped. Heat then also shifts their frequencies, which is left out, and can change the value by a third or more.", "A separate calculation of its harmonic spectrum, by frozen waves, found no imaginary mode at its own wavevectors."]}, "run_times": {"this_property": ["Drawing of randomly displaced supercells: 1 s on 4 vCPUs (AMD EPYC).", "r²SCAN single point, 118 runs: from 9 s (36 atoms, 9 k-points) to 40 s (60 atoms, 12 k-points) on 16 vCPUs, summing to 37 min.", "r²SCAN single point, 4 runs (36 atoms, 2×2×2 k-mesh): 30 to 33 s each on 4 vCPUs (AMD EPYC), summing to 2.1 min.", "r²SCAN DFPT permittivity and Born charges with their ground state (12 atoms, 128 k-points, further k-points of its own for the field's response): 1.8 min on 16 vCPUs (AMD EPYC).", "phono3py and FourPhonon, phonon Boltzmann transport with three-phonon scattering and randomly sampled four-phonon processes, after a fit of force constants to given forces (12 atoms, 810 three-phonon q-points): 3.1 min on 16 vCPUs (AMD EPYC).", "Together these used 11 vCPU-hours."]}}